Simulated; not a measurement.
{"formula": "Rb2Ni3Te4", "space_group": "Fmmm", "property": "refractive index and optical absorption", "method": {"name": "r²SCAN+rVV10 by independent particles, moved to HSE06's gap, without excitons, local fields, phonons or spin–orbit coupling", "program": "dft"}, "notes": ["The onsets share the error of HSE06's gap. In our tests on eight compounds of Cr, Fe, Co or Ni without moments, HSE06's gap was always wider than the measured one, by 0.5 to 2.3 eV, about as much as it lay above plain r²SCAN's.", "Coordinates of k are in the reciprocal axes of the conventional cell.", "The remaining notes are on the crystal's structure and ground state.", "Without spin–orbit coupling, a narrow gap in r²SCAN+rVV10 of a compound of Sb, Te, Hg or Tl can be too wide as well as too narrow."], "caution": "Some of these results are doubtful; see the notes after them.", "structure": {"cell": {"a": 6.482, "b": 11.326, "c": 13.947}, "sites": [["Rb", "8i", 0, 0, 0.3575], ["Ni", "4a", 0, 0, 0], ["Ni", "8e", 0.25, 0.25, 0], ["Te", "16m", 0, 0.1655, 0.1178]], "relaxed_in": "r²SCAN+rVV10", "starting_structure": "a calculated one from the Alexandria database"}, "values": {"refractive_index_at_long_wavelengths": 2.88, "electronic_permittivity": 8.29, "refractive_index_at_589_nm": 3.87, "refractive_index_at_589_nm_by_polarisation": {"along a": 3.74, "along b": 3.81, "along c": 4.16}, "birefringence_at_long_wavelengths": 0.065, "birefringence_at_589_nm": 0.422, "abbe_number": null, "onset_of_direct_absorption_at_1_per_μm_eV": 1.78, "onset_above_band_gap_eV": 0.64, "onset_of_direct_absorption_at_10_per_μm_eV": 2.09, "direct_absorption_at_589_nm_per_μm": 11, "efficiency_of_an_ideal_solar_cell_0.5_μm_thick_by_direct_absorption_percent": 17.3}, "ground_state": {"method": "r²SCAN+rVV10", "program": "dft", "energy_above_hull_meV_per_atom": 33, "magnetic_order": "none"}, "notes_on_the_results": {"notes": ["The shift to HSE06's gap, of 0.92 eV, is probably set by d or f levels. It would then be false for the other transitions, and this spectrum far from the real one.", "Every transition is moved up by 0.92 eV, which makes the least direct gap 1.47 eV, as in HSE06. The band gap in HSE06 is 1.15 eV, and without phonons nothing is absorbed between the two.", "The transition across r²SCAN+rVV10's least direct gap, at a point near k = (0.67, 0, 0), is weak: its Kane energy 2|p|²/m is 0.02 eV, as a mean over polarisations (0.00 along a, 0.00 along b and 0.05 along c). The first transition at that point whose mean Kane energy is 1 eV or more lies 1.48 eV higher.", "Direct absorption that is under 1 per μm, but can still matter in a thick piece, begins at the least direct gap of 1.47 eV.", "Some polarisation reaches 1 per μm at 1.62 eV, and at 2.10 eV all of them do, a spread of 0.48 eV. By axis, it is first reached at 2.10 eV along a, 1.86 eV along b and 1.62 eV along c.", "Up to 8 eV, the mean ε₂, smoothed by 0.1 eV, has 5 peaks, of which the lowest in energy and the most prominent are 13 at 2.6 eV, 10 at 3.2 eV, 6.9 at 4.6 eV and 6.4 at 7.5 eV.", "Light of 589 nm lies above the direct gap, so the index there is the real part of a complex one, which we haven't tested and which can change fast with the wavelength. The mean index rises by 0.2352 from 656 to 486 nm, for an Abbe number of 12.2, which doesn't count, since the crystal absorbs at or near those wavelengths.", "Sunlight (AM1.5G) offers 42.7 mA/cm² above the band gap of 1.15 eV, of which a film 500 nm thick on a mirror, with no reflection at its front, absorbs 22.5 by direct transitions. With only the radiative loss of a perfect absorber with that gap, a film's efficiency would be 17.3%. With so indirect a gap a real film also absorbs with a phonon's help, as silicon does, and could be far more efficient. That is as uncertain as the absorption near the edge.", "The shift exceeds the gap that it corrects, so the strength of the absorption near the edge is uncertain. If p, d or f levels of Te form a band edge, spin–orbit coupling mixes them, which can brighten a weak or forbidden transition, though not one that parity forbids, and can shrink the spread between polarisations."], "on_the_method": {"known_error": "In our test on pyrite, in which so large a shift was set by d levels, this method put the edge of absorption over 1 eV too high."}}, "run_times": {"this_property": ["HSE06 single point with band energies (9 atoms, 75 k-points, bands at 8 k-points): 40 s on 16 vCPUs (Intel Xeon).", "r²SCAN+rVV10 single point with independent-particle optics (9 atoms, 144 k-points, 72-point k-mesh for the optics, 129 bands, k·p interpolation between the k-points): 3.0 min on 4 vCPUs (Intel Xeon).", "r²SCAN+rVV10 single point with independent-particle optics (9 atoms, 144 k-points, 1 k-point for the optics, 30 empty bands): 80 s on 4 vCPUs (Intel Xeon).", "Together these used 28 vCPU-minutes."]}}